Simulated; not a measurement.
{"material": "amorphous Sm₀.₈Si₀.₂O₁.₃₇N₀.₁₅ on Ge", "family": "amorphous insulators on silicon, germanium and other cubic channels", "design": {"channel": "Ge", "host": "Sm", "guest": "Si", "share": 0.2, "nitrogen": 0.1}, "what": "one cell of amorphous Sm₀.₈Si₀.₂O₁.₃₇N₀.₁₅", "formula": "Sm32N6O55Si8", "method": "Quenched from the melt with the learned potential PET-MAD, which also gave the vibrations, and relaxed with its cell in r²SCAN (our DFT code). The gap with vibrations is from one snapshot, so its difference from the gap at rest is noisy. A gap is at Γ. It passes over one filled level for every 20 anions, and up to as many empty ones that are spread over fewer than ten atoms. The optical permittivity is from r²SCAN in VASP.", "check_against_measurements": {"summary": "This method failed its check, against internal photoemission from one group on 12 channels and photoemission from seven groups on silicon. Between channels, a change in the insulator's conduction edge over the channel's valence edge was 0.68 eV off (root mean square), where 0.5 was allowed and predicting no change gives 0.70. A change of insulator was 0.69 eV off for electrons, against 0.64, and 0.87 for holes, against 0.92. Without silica, both were about twice as far off as predicting no change. Against internal photoemission, the conduction edges of insulators other than silica lay 0.5 eV too low on silicon, on average, and 0.5 eV too high on germanium. Barriers for holes were 0.7 eV too high on average, and Al₂O₃'s and HfO₂'s on silicon 0.9 to 2.3 eV too high. Nine of the alloy channels weren't compared, SiGe among them. The channel's gap, which the barrier for electrons subtracts, is unchecked, as are the density, the permittivity and the bonds.", "properties": {}}, "known_limit": "Where our DFT code holds a lanthanide's 4f shell in the core, it uses pslibrary's PAW files with an added f projector. That projector was set by agreement with VASP, so a repeat in VASP isn't wholly independent.", "caveats": ["The learned potential treated Sm as Y. DFT has Sm with its 4f shell in the core, so the edges leave out any 4f levels.", "By our own rule, a cell is partly crystallised if its cations' strongest Bragg peak is over half a perfect crystal's. Glassy ones have 0.15 to 0.4 of it, and some lie between.", "The hybrid's gaps of these glasses can miss those of real films by about 2 eV either way. Silica's is 9.9 eV against a measured 8.9 (Afanas'ev and Stesmans, 2000)."], "quench_ps": 13.8, "partly_crystallised": false, "density_g_cm3": 6.575, "optical_permittivity_zz": 3.995, "gap_ev": {"r2scan": 3.376, "hse06": 4.204, "dielectric_dependent_pbe0": 4.946, "dielectric_dependent_pbe0_with_vibrations": 4.913}, "cations": {"Si": {"anions_around": 4.0, "median_bond_angstrom": 1.649}, "Sm": {"anions_around": 6.688, "median_bond_angstrom": 2.396}}, "largest_force_left_ev_angstrom": 0.023, "structure_from_learned_potential": {"lattice_angstrom": [[11.4, 0.0, 0.0], [0.0, 11.4, 0.0], [0.0, 0.0, 11.4]], "sites_fractional": [["O", 0.2358, 0.2598, 0.5197], ["Sm", 0.882, 0.4186, 0.2499], ["Sm", 0.9246, 0.036, 0.7227], ["Sm", 0.1148, 0.4084, 0.4515], ["O", 0.6751, 0.2347, 0.0771], ["O", 0.5678, 0.3873, 0.9421], ["O", 0.9729, 0.0758, 0.0602], ["Sm", 0.1345, 0.2353, 0.68], ["Si", 0.5561, 0.9425, 0.6753], ["Sm", 0.2614, 0.9465, 0.6956], ["O", 0.5769, 0.1785, 0.4765], ["O", 0.4413, 0.0233, 0.6435], ["Sm", 0.4207, 0.3084, 0.4513], ["Sm", 0.3861, 0.3445, 0.8663], ["O", 0.8016, 0.9268, 0.1468], ["O", 0.3393, 0.3957, 0.0557], ["O", 0.0493, 0.8346, 0.0824], ["O", 0.7017, 0.5125, 0.2313], ["Sm", 0.8842, 0.8851, 0.9666], ["N", 0.635, 0.974, 0.3199], ["Sm", 0.1948, 0.6182, 0.6571], ["Si", 0.7286, 0.6285, 0.1483], ["O", 0.8706, 0.4359, 0.836], ["O", 0.8185, 0.0317, 0.8774], ["O", 0.6643, 0.7514, 0.197], ["Sm", 0.2097, 0.1631, 0.3252], ["O", 0.2612, 0.3711, 0.3136], ["Sm", 0.0542, 0.8991, 0.4905], ["O", 0.5596, 0.8517, 0.5632], ["Sm", 0.9431, 0.7395, 0.732], ["N", 0.8638, 0.2067, 0.5731], ["O", 0.0022, 0.1898, 0.8278], ["Sm", 0.4581, 0.7719, 0.1697], ["O", 0.1887, 0.1844, 0.1364], ["O", 0.374, 0.8032, 0.9951], ["O", 0.4602, 0.6814, 0.3492], ["O", 0.8088, 0.2432, 0.3283], ["Sm", 0.1591, 0.375, 0.1462], ["O", 0.0815, 0.625, 0.8178], ["O", 0.9758, 0.3568, 0.0709], ["N", 0.5559, 0.5908, 0.7095], ["Sm", 0.5701, 0.6646, 0.502], ["Sm", 0.1698, 0.7775, 0.9215], ["O", 0.6832, 0.3978, 0.6629], ["Sm", 0.4477, 0.708, 0.8271], ["O", 0.2711, 0.8865, 0.4777], ["Si", 0.9002, 0.184, 0.4288], ["O", 0.9721, 0.797, 0.3396], ["O", 0.2017, 0.2992, 0.8565], ["Si", 0.6083, 0.2495, 0.9498], ["O", 0.8123, 0.7296, 0.8713], ["N", 0.2876, 0.7637, 0.7445], ["Sm", 0.4518, 0.9829, 0.9527], ["O", 0.5368, 0.8887, 0.8053], ["O", 0.9114, 0.4629, 0.444], ["O", 0.8702, 0.6261, 0.1503], ["O", 0.8958, 0.8818, 0.5975], ["O", 0.5689, 0.926, 0.0967], ["O", 0.9081, 0.0391, 0.3988], ["Sm", 0.8755, 0.4119, 0.6341], ["O", 0.1074, 0.0449, 0.6215], ["O", 0.5255, 0.4727, 0.5055], ["O", 0.695, 0.2222, 0.8432], ["O", 0.2205, 0.7412, 0.2865], ["O", 0.0272, 0.2386, 0.3791], ["Sm", 0.5451, 0.4412, 0.1296], ["Sm", 0.7482, 0.9172, 0.4796], ["Sm", 0.7258, 0.5644, 0.8361], ["Sm", 0.6303, 0.1829, 0.2858], ["O", 0.256, 0.5345, 0.4977], ["Si", 0.3106, 0.5369, 0.0294], ["Sm", 0.1352, 0.1171, 0.9638], ["O", 0.3562, 0.5465, 0.8935], ["Si", 0.552, 0.4566, 0.647], ["O", 0.2769, 0.0158, 0.8787], ["Sm", 0.464, 0.9939, 0.4339], ["O", 0.0643, 0.4996, 0.2772], ["O", 0.3885, 0.1405, 0.3543], ["Si", 0.6721, 0.9027, 0.1956], ["Sm", 0.86, 0.2, 0.9627], ["O", 0.657, 0.5967, 0.0283], ["Sm", 0.3125, 0.5717, 0.327], ["N", 0.1692, 0.5679, 0.0526], ["O", 0.3735, 0.9116, 0.2719], ["O", 0.7326, 0.7333, 0.4425], ["O", 0.6809, 0.0092, 0.6547], ["O", 0.837, 0.6018, 0.644], ["O", 0.4619, 0.3483, 0.6846], ["Sm", 0.0473, 0.4488, 0.8892], ["O", 0.0612, 0.714, 0.5645], ["O", 0.4043, 0.5878, 0.1306], ["O", 0.1496, 0.9695, 0.3136], ["Sm", 0.9755, 0.9671, 0.2171], ["Sm", 0.8989, 0.6535, 0.4636], ["Si", 0.2546, 0.8711, 0.3351], ["N", 0.0354, 0.8926, 0.8298], ["O", 0.5207, 0.335, 0.2789], ["Sm", 0.0524, 0.6776, 0.1896], ["O", 0.074, 0.4175, 0.6561], ["O", 0.4843, 0.1779, 0.9377], ["Sm", 0.6681, 0.2039, 0.6422]]}, "structure_after_r2scan": {"lattice_angstrom": [[11.973, 0.079, -0.248], [0.079, 11.282, -0.014], [-0.248, -0.014, 11.223]], "sites_fractional": [["O", 0.2384, 0.2907, 0.5456], ["Sm", 0.8866, 0.4222, 0.2316], ["Sm", 0.9405, 0.0421, 0.6876], ["Sm", 0.113, 0.4336, 0.4695], ["O", 0.6745, 0.2903, 0.1072], ["O", 0.5381, 0.3997, 0.9555], ["O", 0.9528, 0.0855, 0.0233], ["Sm", 0.1599, 0.2254, 0.6993], ["Si", 0.5676, 0.9062, 0.6808], ["Sm", 0.3036, 0.9638, 0.6523], ["O", 0.5702, 0.1788, 0.4819], ["O", 0.4955, 0.0297, 0.7091], ["Sm", 0.4143, 0.3061, 0.4708], ["Sm", 0.3766, 0.3187, 0.8724], ["O", 0.7991, 0.9568, 0.1314], ["O", 0.3386, 0.4325, 0.0912], ["O", 0.0454, 0.856, 0.0798], ["O", 0.7127, 0.5368, 0.2467], ["Sm", 0.8672, 0.9116, 0.9425], ["N", 0.635, 0.9968, 0.2919], ["Sm", 0.2283, 0.647, 0.6465], ["Si", 0.7345, 0.643, 0.1489], ["O", 0.8768, 0.4246, 0.8401], ["O", 0.8028, 0.0542, 0.81], ["O", 0.6867, 0.7728, 0.1976], ["Sm", 0.186, 0.1481, 0.3902], ["O", 0.2464, 0.3356, 0.321], ["Sm", 0.0565, 0.869, 0.4816], ["O", 0.4873, 0.8359, 0.5816], ["Sm", 0.9536, 0.7307, 0.727], ["N", 0.8296, 0.1861, 0.5586], ["O", 0.0062, 0.194, 0.8088], ["Sm", 0.4472, 0.7973, 0.1569], ["O", 0.1342, 0.143, 0.1693], ["O", 0.3328, 0.8972, 0.0213], ["O", 0.4661, 0.6235, 0.2852], ["O", 0.8399, 0.2369, 0.3114], ["Sm", 0.1564, 0.3391, 0.1366], ["O", 0.107, 0.6413, 0.7994], ["O", 0.974, 0.3574, 0.0661], ["N", 0.5556, 0.5776, 0.7115], ["Sm", 0.5371, 0.6517, 0.4868], ["Sm", 0.1778, 0.79, 0.9238], ["O", 0.688, 0.3788, 0.6842], ["Sm", 0.4643, 0.6865, 0.8438], ["O", 0.2501, 0.8183, 0.4994], ["Si", 0.9042, 0.1829, 0.4339], ["O", 0.9379, 0.8, 0.337], ["O", 0.1879, 0.3009, 0.9252], ["Si", 0.5991, 0.2713, 0.9841], ["O", 0.8363, 0.7249, 0.8726], ["N", 0.3124, 0.7912, 0.7665], ["Sm", 0.4539, 0.9995, 0.9172], ["O", 0.5817, 0.8448, 0.8099], ["O", 0.9078, 0.4566, 0.4392], ["O", 0.8688, 0.6259, 0.1392], ["O", 0.8994, 0.8668, 0.5857], ["O", 0.5743, 0.9202, 0.0657], ["O", 0.9381, 0.0429, 0.3993], ["Sm", 0.876, 0.3884, 0.6312], ["O", 0.1288, 0.0474, 0.5909], ["O", 0.5448, 0.4531, 0.5112], ["O", 0.6744, 0.2273, 0.8786], ["O", 0.2228, 0.7272, 0.2789], ["O", 0.026, 0.2487, 0.4485], ["Sm", 0.5399, 0.4731, 0.153], ["Sm", 0.7758, 0.9115, 0.4314], ["Sm", 0.7361, 0.5648, 0.8307], ["Sm", 0.6487, 0.2102, 0.3021], ["O", 0.2898, 0.537, 0.4855], ["Si", 0.2972, 0.5465, 0.0061], ["Sm", 0.1237, 0.0897, 0.9553], ["O", 0.3163, 0.5163, 0.8633], ["Si", 0.5632, 0.4384, 0.6567], ["O", 0.2911, 0.1074, 0.8145], ["Sm", 0.5038, 0.9949, 0.4435], ["O", 0.0711, 0.4924, 0.2691], ["O", 0.3483, 0.0895, 0.4752], ["Si", 0.6755, 0.9207, 0.1692], ["Sm", 0.862, 0.2364, 0.9342], ["O", 0.6592, 0.6101, 0.0293], ["Sm", 0.298, 0.5387, 0.2899], ["N", 0.1676, 0.5868, 0.0426], ["O", 0.3838, 0.8804, 0.3227], ["O", 0.6959, 0.7355, 0.4538], ["O", 0.6646, 0.9594, 0.5978], ["O", 0.8328, 0.5889, 0.6478], ["O", 0.472, 0.3344, 0.6912], ["Sm", 0.0622, 0.4614, 0.8793], ["O", 0.055, 0.6727, 0.5452], ["O", 0.3993, 0.6422, 0.0362], ["O", 0.1622, 0.945, 0.3273], ["Sm", 0.9897, 0.0009, 0.2009], ["Sm", 0.8648, 0.6433, 0.4581], ["Si", 0.2592, 0.8436, 0.3556], ["N", 0.0376, 0.912, 0.8302], ["O", 0.5019, 0.3361, 0.2871], ["Sm", 0.0466, 0.684, 0.1801], ["O", 0.0704, 0.4113, 0.6757], ["O", 0.4897, 0.1841, 0.9878], ["Sm", 0.6634, 0.1674, 0.6728]]}, "run_times": ["r²SCAN and HSE06 on the channel's crystal in our DFT code (8 atoms): 44 s on 16 vCPUs (Intel Xeon).", "melt, quench and vibrations of the glass with PET-MAD, 6 runs (101 atoms): 2,390 to 2,556 s each on 4 vCPUs (AMD EPYC).", "r²SCAN relaxation of the glass in our DFT code, 6 runs (101 atoms): 159 to 736 s each on 16 vCPUs (AMD EPYC, Intel Xeon).", "levels of the glass in our DFT code, once with HSE06 and twice with dielectric-dependent PBE0, 6 runs (101 atoms): 459 to 633 s each on 16 vCPUs (AMD EPYC, Intel Xeon).", "melt and quench of the insulator on the channel with PET-MAD, 10 runs (227 atoms): 548 to 1,308 s each on 16 vCPUs (AMD EPYC, Intel Xeon).", "r²SCAN relaxation of the stack in our DFT code, 10 runs (227 atoms): 321 to 969 s each on 16 vCPUs (AMD EPYC, Intel Xeon)."]}